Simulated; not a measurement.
{"formula": "SrMo3(BO3)4", "space_group": "P1", "property": "lattice thermal conductivity", "of": {"temperature_K": 600}, "method": {"name": "the phonons' Boltzmann equation with three-phonon, four-phonon and isotope scattering but none by spins, and wave-like tunnelling between branches, on forces from r²SCAN+U", "program": "The DFT code, phono3py 4.13 and FourPhonon 1.3, with our own scripts for the force constants", "known_error": "Our test against measurement left out runs that failed such a check."}, "notes": ["The crystal is taken as perfectly ordered, and any mixing of its elements on one kind of site, as in a solid solution, would usually lower the conductivity, and greatly if their masses differ widely.", "The forces are those of the antiferromagnetic state that was calculated, at 0 K. Heat that the spins carry is left out, and so is their scattering of phonons. That scattering would lower the lattice's part, above all where the spins are disordered. In our test at 300 K, MnF₂, MnO and MnTe, and NiO and Fe₂O₃ with a U, came out at 0.7 to 1.4 times their measured conductivities, but Cr₂O₃ at 3.4 times.", "An element's sites are numbered in the order in which the structure lists them.", "Wavevectors q are in the reciprocal axes of the conventional cell.", "The remaining notes are on the crystal's structure and ground state.", "The gap in r²SCAN+U may be too narrow, but a U on Mo or W can also open a gap in a crystal that is really a metal.", "r²SCAN+U can choose the wrong magnetic order, or give one to a crystal that really has none.", "With a U, an order of the d orbitals can distort a crystal far more than it really does."], "caution": "Some of these results are doubtful; see the notes after them.", "values": {"conductivity_W_per_m_K": null}, "structure": {"cell": {"a": 6.252, "b": 6.254, "c": 6.315, "alpha": 103.46, "beta": 102.97, "gamma": 103.09}, "sites": [["Sr", "1a", 0, 0, 0], ["Mo", "1a", 0.0044, 0.5495, 0.4474], ["Mo", "1a", 0.4509, 0.9985, 0.5551], ["Mo", "1a", 0.5583, 0.4411, 0.9992], ["B", "1a", 0.0598, 0.5001, 0.9404], ["B", "1a", 0.4995, 0.9401, 0.062], ["B", "1a", 0.5048, 0.4975, 0.4998], ["B", "1a", 0.9463, 0.0553, 0.5019], ["O", "1a", 0.0345, 0.6207, 0.7919], ["O", "1a", 0.0883, 0.9134, 0.5036], ["O", "1a", 0.2276, 0.3925, 0.9805], ["O", "1a", 0.3655, 0.6368, 0.5005], ["O", "1a", 0.3772, 0.965, 0.2103], ["O", "1a", 0.5114, 0.0912, 0.9268], ["O", "1a", 0.512, 0.364, 0.646], ["O", "1a", 0.6079, 0.7726, 0.0223], ["O", "1a", 0.6389, 0.4894, 0.3533], ["O", "1a", 0.8002, 0.039, 0.6316], ["O", "1a", 0.9076, 0.4884, 0.0762], ["O", "1a", 0.9646, 0.1997, 0.3716]], "relaxed_in": "r²SCAN+U (U = 2.7 eV on Mo)", "starting_structure": "a calculated one from the Alexandria database"}, "ground_state": {"method": "r²SCAN+U", "program": "dft", "energy_above_hull_meV_per_atom": 53, "magnetic_order": "antiferromagnetic"}, "notes_on_the_results": {"notes": ["Those differ slightly, which adds to the error of any difference between the runs, and can by itself fail a check.", "The conductivity isn't settled, since the fitted force constants miss the cubic forces by 35.5%, where the limit is 25%. That is a failure of the fit, which in a magnet or a metal can come of the electrons changing their state as the atoms move.", "The solution itself came to 2.39 W/(m K), as a mean over directions. That and the figures below may be far off, and count as no values. The force constants were fitted to the forces in 132 randomly displaced supercells, with Born charges found by perturbation theory with PBEsol+U, on the crystal as relaxed in that, with a U of 4.38 eV on Mo.", "By direction, the solution came to 2.38 W/(m K) along a, 2.34 along b and 2.62 along c, and its principal values are 2.10, 2.39 and 2.67. The lowest lies 29° from the normal to a and c.", "The heat capacity is 3.15 MJ/(m³ K). In displacements as large as classical thermal motion's, the cubic forces are 21% of the harmonic ones. The strongest bonds set that figure, which says little of a loosely held atom. Over all the modes, most of which carry little heat, the phonons' widths are on average 3.6% of their frequencies. Four-phonon collisions make 22% of the scattering of those that carry the heat.", "Half of the heat is carried by phonons below 62 cm⁻¹, and nine tenths below 191, in a spectrum that reaches 1422 and whose widest gap runs from 758 to 946. Half is carried by free paths of over 12 nm, in modes that hold 0.60% of the heat capacity. Half is carried by phonons that are faster than 3.0 km/s, and half by those that live longer than 3.4 ps. These medians follow whichever modes still carry the heat, so more scattering can raise them.", "By frequency, in steps of 50 cm⁻¹ from zero, the shares of the heat are 28, 44, 13, 6, 3 and 2%, with 4% above 300. By branch, counted from the lowest at each wavevector, the first 6 carry 23, 32, 17, 4, 3 and 3%, and the other 54 together 18%.", "These are the 8 modes with the largest shares of the heat on this mesh of 343 wavevectors, each with its number of equivalent wavevectors, its frequency, speed and lifetime, and their joint share: branch 2 at q = (0, 1/7, 0), ×2, 25 cm⁻¹, 3.5 km/s, 27 ps, 3.7%; branch 3 at q = (1/7, 0, 0), ×2, 62 cm⁻¹, 7.3 km/s, 5.3 ps, 3.1%; branch 3 at q = (0, 0, 1/7), ×2, 61 cm⁻¹, 7.2 km/s, 5.5 ps, 3.0%; branch 1 at q = (0, 0, 1/7), ×2, 17 cm⁻¹, 3.4 km/s, 23 ps, 2.8%; branch 3 at q = (0, 1/7, 0), ×2, 61 cm⁻¹, 7.1 km/s, 4.9 ps, 2.7%; branch 2 at q = (1/7, 0, 0), ×2, 27 cm⁻¹, 2.9 km/s, 24 ps, 2.2%; branch 2 at q = (1/7, 0, −1/7), ×2, 43 cm⁻¹, 4.3 km/s, 8.8 ps, 1.8%; branch 2 at q = (0, 0, 1/7), ×2, 24 cm⁻¹, 2.6 km/s, 24 ps, 1.7%. The modes nearest Γ also stand for the longer waves that the mesh misses, so their shares, and those of the lowest frequencies, depend on the mesh. The four-phonon rates are sampled at random, so the lifetime and share of a mode that is scattered mostly that way can be far off.", "It would be 25% higher without four-phonon scattering, 1% higher with one isotope of each element, and the same by relaxation times. Tunnelling between modes gives 26% of it, or 0.61 W/(m K), which is left out of the shares of the heat above. Our own correction for the longest sound waves, which phono3py's mesh samples poorly, gives 12% of the conductivity. In grains of 100 nm, whose walls scatter every phonon, it is 2.08 W/(m K), or 87% as much. That includes 0.61 W/(m K) of tunnelling, which was calculated again with the walls' scattering added to the modes' widths. Of the heat in those grains, tunnelling aside, half is carried below 72 cm⁻¹ and nine tenths below 210, and the lowest three branches carry 66%. With tunnelling, the conductivity within such a grain is 2.12 W/(m K) along a, 2.08 along b and 2.24 along c. Tunnelling isn't calculated again for the mean values without four-phonon scattering and with one isotope of each element, but is held at 0.61 W/(m K).", "By the fitted force constants, the lowest optical mode at Γ is 71 cm⁻¹, with 45% of its kinetic energy on Sr, 34% on O and 19% on Mo; and the lowest mode of the waves that double the cell, at q = (1/2, 0, 0), is 58 cm⁻¹, with 34% of its kinetic energy on Mo (14% on Mo2 and 12% on Mo3), 34% on Sr and 28% on O. A mode can be low because its atoms are heavy, so these shares needn't show which atom is held most loosely.", "A separate calculation of its harmonic spectrum, by frozen waves, found no imaginary mode at its own wavevectors.", "The remaining notes are on the crystal's structure and ground state.", "The crystal's structure is within 0.1 Å of space group C2.", "The crystal's relaxation began in space group R32 with 20 atoms in the primitive cell, and didn't keep that symmetry.", "Against the structure on which the magnetic orders were first compared, the lowest one's relaxation shifts atoms by up to 0.11 Å.", "A U works against bonds between atoms of Mo or W, and favours moments in their place. In this crystal, atoms of Mo or W have moments, and their polyhedra share edges or faces. Not all such neighbours really bond. But if these do, their moments, their couplings and the gap may be false, and a form with shorter bonds may be more stable. An oxide may also seem much more stable than it is: of 36 with such moments, the U lowered the energy above the hull in 28, and by over 100 meV per atom in 11."]}, "run_times": {"this_property": ["Drawing of randomly displaced supercells: 11 s on 4 vCPUs (AMD EPYC).", "r²SCAN+U single point, 112 runs (spin-polarised): from 44 s (120 atoms, 4 k-points) to 20 min (200 atoms, 6 k-points) on 16 vCPUs (AMD EPYC), summing to 9.4 h.", "r²SCAN+U single point, 15 runs (spin-polarised): from 8.8 min (120 atoms, 6 k-points) to 2.2 h (200 atoms, 9 k-points) on 16 vCPUs (AMD EPYC), summing to 8.5 h.", "r²SCAN+U single point, 19 runs (spin-polarised): from 9.8 min (160 atoms, 6 k-points) to 2.1 h (200 atoms, 4 k-points) on 32 vCPUs, summing to 18 h.", "r²SCAN+U single point, with its SCF unconverged, 17 runs (spin-polarised): from 10 min (120 atoms, 6 k-points) to 70 min (200 atoms, 6 k-points) on 16 vCPUs (AMD EPYC), summing to 8.5 h.", "PBEsol+U single point, 3 runs (40 atoms, spin-polarised): from 23 s (24 k-points) to 53 s (100 k-points) on 16 vCPUs (AMD EPYC), summing to 1.7 min.", "PBEsol+U search for the lowest filling of the orbitals (40 atoms, 8 k-points, spin-polarised, light settings): 9.0 min on 4 vCPUs (AMD EPYC).", "PBEsol+U relaxation (40 atoms, 24 k-points, spin-polarised, 9 steps): 77 s on 16 vCPUs (AMD EPYC).", "PBEsol+U single point with band energies, 3 runs (40 atoms, 100 k-points, spin-polarised): from 77 s (bands at 30 k-points) to 2.2 min (bands at 115 k-points) on 16 vCPUs (AMD EPYC), summing to 5.1 min.", "PBEsol+U DFPT permittivity and Born charges with their ground state (40 atoms, 48 k-points, further k-points of its own for the field's response, spin-polarised): 2.5 min on 16 vCPUs (AMD EPYC).", "phono3py and FourPhonon, phonon Boltzmann transport with three-phonon scattering and randomly sampled four-phonon processes, after a fit of force constants to given forces (20 atoms, 343 three-phonon q-points): 66 min on 16 vCPUs (AMD EPYC).", "Together these used 1021 vCPU-hours."]}}